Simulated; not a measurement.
{"formula": "BaSr3O4", "space_group": "Cmmm", "property": "point defect", "of": {"defect": "K on Ba's site"}, "method": {"name": "r²SCAN supercell at one k-point, searched from several starting structures in PBEsol, relaxed in VASP, given its energies by single points in our DFT code, corrected for its size, and set against HSE06's band edges", "program": "VASP 6.6.1 for the supercells' structures, with our DFT code for their energies, our DFT code for the band edges and the permittivity, and pydefect 0.10.1 for the correction", "known_error": "Twenty-four acceptors' levels were 0.26 eV from measured ones on average, and mostly too deep, and localised holes were up to 0.8 eV too deep; formation energies were 0.5 eV off for Schottky and Frenkel pairs, nearly all in halides, and a like calculation of neutral oxygen vacancies was 0.8 eV off. All those tests but the oxygen vacancies' had VASP's energies for the supercells, and not our DFT code's. The cells weren't relaxed again in our DFT code, which would usually change the energies only slightly. A capture's relaxation and emission peak are more sensitive to that."}, "notes": ["Charges from +1 to −1 were calculated, in a supercell of 48 atoms whose images lie 9.8 Å apart. There, at one mean-value k-point, away from Γ, VASP relaxed ten defect structures with PBEsol, and then, with r²SCAN, the best at each charge that the defect held. A relaxation stops, often at its first step in the second functional, once it is predicted to gain under 4 meV more in the first or 8 meV in the second, and that gain is counted. One that runs out of steps may have up to 50 meV left. The size correction (after Kumagai and Oba) uses a static permittivity of 23 to 25 by axis.", "The remaining notes are on the crystal's structure and ground state.", "The gap in r²SCAN is typically 20 to 30% too narrow, by our tests."], "caution": "Some of these results are doubtful; see the notes after them.", "values": {"host_band_gap_eV": 4.17, "stable_charges": null, "transition_levels": [{"charges": "0/-1", "above_valence_band_eV": null, "below_conduction_band_eV": null}], "formation_energy_with_fermi_level_at_valence_band_top_eV": {"+1": null, "0": 0.72, "-1": 1.37}, "formation_energy_with_fermi_level_in_mid_gap_eV": -0.71, "growth_for_these_energies": {"favours_the_defect": "most", "chemical_potentials_from_elements_at_0_K_eV": {"K": -1.14, "Ba": -4.3}, "in_equilibrium_with": ["the phases into which the crystal would decompose, in its place", "solid BaO from the Materials Project", "solid K₂O₂ from the Materials Project"]}, "unpaired_electrons": {"0": 1, "-1": 0}, "capture_of_a_carrier": {"charge_before": 0, "captures": "electron", "zero_phonon_line_eV": 3.52, "relaxation_energy_eV": 0.81, "mean_phonon_energy_meV": 36, "huang_rhys_factor": 22.8, "classical_barrier_to_nonradiative_capture_eV": 2.25, "emission_peak_if_radiative_eV": 2.71, "emission_width_at_300_K_eV": 0.52}}, "structure": {"cell": {"a": 7.45, "b": 10.521, "c": 3.715}, "sites": [["Ba", "2a", 0, 0, 0], ["Sr", "2b", 0.5, 0, 0], ["Sr", "4f", 0.25, 0.25, 0.5], ["O", "4h", 0.261, 0, 0.5], ["O", "4i", 0, 0.255, 0]], "relaxed_in": "r²SCAN", "starting_structure": "a calculated one from the Alexandria database"}, "ground_state": {"method": "r²SCAN", "program": "our DFT code", "energy_above_hull_meV_per_atom": 26, "magnetic_order": "none"}, "notes_on_the_results": {"notes": ["Aligned by the mean electrostatic potential, HSE06's valence-band top lies 0.75 eV below r²SCAN's, and its conduction-band bottom 0.30 eV above r²SCAN's, whose gap is 3.12 eV with the supercell's settings. Unless it is said below, a deep level stays put while those edges move, so its depth changes by that edge's shift.", "The formation energies and levels are from single points in our DFT code with r²SCAN, at the same k-point, on the structures that VASP relaxed: the perfect cell's and the defect's at charges of +1 and −1, and also as the trapped hole distorts it. The elements' energies are our DFT code's too, as the chemical potentials are. The structures, the spins, the orbitals that decide which states count and the relaxation that follows a capture are VASP's. So are r²SCAN's own gap and band edges above, and the energy by which the perfect crystal traps a carrier, which therefore compares only roughly with the energies here.", "At the level (0/−1) the hole is localised on a single O (one with 1 K and 5 Sr neighbours). Its energy is taken from the orbital that it empties, in the distorted cell with that orbital filled, since r²SCAN would spread it out, and moves with the valence-band top from r²SCAN to HSE06. It isn't known whether the defect can turn positive, since no starting structure put a second hole into the first one's distortion.", "At a charge of −1, it has 6 O at 2.73 to 2.76 Å, where Ba had 6 O at 2.69 Å. At a charge of 0 the defect has the localised hole. 77% of its orbital is on one O. The O's 5 bonds to Sr, of 2.53 to 2.61 Å, lengthen by between 0.06 and 0.12 Å, and its bond to K, of 2.73 Å, hardly changes.", "These energies put the crystal 26 meV per atom above its competing phases of other formulas, which is within the functional's error, so it is taken as level with them, which narrows the chemical potentials' range or fixes them.", "At a charge of 0 the defect can capture an electron from the conduction-band bottom, which frees 3.52 eV. The atoms then move, by 2.5 amu^½ Å in mass-weighted distance, and give 0.81 eV to phonons, so the emission peaks at 2.71 eV. Of that relaxation, 0.41 eV is the correction for the cell's size, mostly for the ions' polarisation beyond it. The motion and its forces are only those within the cell. By the forces that set off that motion, the phonons' mean energy is 36 meV, and so the Huang–Rhys factor is 23. That makes the band 0.40 eV wide at half its height in the cold, and 0.52 eV at 300 K. The two states' parabolas cross 2.3 eV up, which is the classical barrier to capture without light. Any error in HSE06's gap passes into these energies. Stiff modes rule the phonons' mean energy, so the Huang–Rhys factor is a lower bound. In our tests in GaN, this method's emission peaks were 0.15 to 0.9 eV too low.", "By this method a hole also traps itself in the perfect crystal, by 0.40 eV, so no more than the rest of its depth binds it to the defect.", "O₂ is taken as no richer than at 1000 K and 1 bar, and all else is at 0 K. With the Fermi level less than 2.79 eV below the conduction-band bottom its energy is below zero, so it would form until it had pushed the Fermi level back.", "Only the nearest neighbours are listed, so longer bonds may be left out. HSE06 often makes so wide a gap too narrow, by a few tenths of an eV or, in the widest, by over 2 eV, so levels may lie further from one edge or both than is given, and one just inside the true gap may be missed. The edges' error also passes into the formation energies of charged states, and of those with a shallow or localised carrier.", "With two or more holes, this defect may have a lower structure than the search found, since two O atoms can then bond, and not every pair was tried. So the values that this is likeliest to change aren't given, and the others are for the structures that were found.", "The remaining notes are on the crystal's structure and ground state.", "Learned potentials relaxed some other structures of this formula and put them higher, and DFT didn't calculate them, so one may still be lower."]}, "run_times": {"this_property": ["Our DFT code, r²SCAN single point (8 atoms, 54 k-points): 6 s on 4 vCPUs (AMD EPYC).", "Our DFT code, HSE06 single point with band energies (8 atoms, 45 k-points, bands at 3 k-points): 23 s on 16 vCPUs (AMD EPYC).", "Our DFT code, r²SCAN single point with band energies (8 atoms, 128 k-points, bands at 4 k-points): 5 s on 4 vCPUs (AMD EPYC).", "Our DFT code, r²SCAN DFPT Γ-point phonons, permittivity and Born charges with their ground state (8 atoms, 54 k-points, further k-points of its own for the field's response): 15 s on 16 vCPUs (AMD EPYC).", "pydefect, finite-size charge corrections, 14 runs: 2 to 4 s each on 4 vCPUs (AMD EPYC), summing to 34 s.", "Our DFT code, r²SCAN single point, 4 runs (48 atoms, 1 k-point): from 14 s (charged cell) to 32 s on 4 vCPUs (Intel Xeon), summing to 78 s.", "Our DFT code, r²SCAN single point with band energies (8 atoms, 128 k-points, bands at 16 k-points): 23 s on 4 vCPUs (Intel Xeon).", "Its runs, timed or not, include those on the perfect crystal, and any on an element, but not those behind its hull of competing phases."]}}